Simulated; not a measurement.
{"formula": "NaFeAs", "space_group": "P4/nmm", "property": "refractive index and optical absorption", "method": {"name": "r²SCAN by independent particles, moved to HSE06's gap, without excitons, local fields, phonons or spin–orbit coupling", "program": "The DFT code for HSE06 without symmetry, with its own PAW data, and the DFT code for the rest", "known_error": "We have no test on magnets, and in our tests on 54 other crystals with direct gaps over 1.2 eV, it missed the refractive index measured below the gap by 3% on average."}, "notes": ["HSE06 can open a false gap in a magnetic chalcogenide, pnictide or intermetallic compound of V, Cr, Fe, Co or Ni that is really a metal, or make a real gap far too wide: in one of our tests three times the measured one.", "The onsets share the error of HSE06's gap. In our tests on 44 magnetic insulators of 3d metals, HSE06 missed the measured gap, mostly an edge of absorption, by 0.7 eV on average, and was usually too wide.", "The remaining notes are on the crystal's structure and ground state.", "In square sheets of Fe in tetrahedra, r²SCAN gives moments that are too large, and often a gap. Real crystals with such sheets are mostly metals, with smaller moments or, as in FeSe and LiFeAs, no magnetic order.", "r²SCAN can choose the wrong magnetic order, or give one to a crystal that really has none."], "caution": "Some of these results are doubtful; see the notes after them.", "structure": {"origin_choice": 2, "cell": {"a": 4.044, "c": 6.919}, "sites": [["Na", "2c", 0.25, 0.25, 0.3514], ["Fe", "2a", 0.75, 0.25, 0], ["As", "2c", 0.25, 0.25, 0.7939]], "relaxed_in": "r²SCAN", "starting_structure": "a calculated one from the Materials Project"}, "values": {"refractive_index_at_long_wavelengths": 3.22, "electronic_permittivity": 10.5, "refractive_index_at_589_nm": 4.25, "refractive_index_at_589_nm_by_polarisation": {"across c": 4.76, "along c": 3.21}, "birefringence_at_long_wavelengths": 0.743, "birefringence_at_589_nm": 1.778, "abbe_number": null, "onset_of_direct_absorption_at_1_per_μm_eV": 1.44, "onset_above_band_gap_eV": 0.02, "onset_of_direct_absorption_at_10_per_μm_eV": 2.08, "direct_absorption_at_589_nm_per_μm": 11, "efficiency_of_an_ideal_solar_cell_0.5_μm_thick_by_direct_absorption_percent": 31.8}, "ground_state": {"method": "r²SCAN", "program": "dft", "energy_above_hull_meV_per_atom": 0, "magnetic_order": "antiferromagnetic"}, "notes_on_the_results": {"notes": ["Every transition is moved up by 0.80 eV, which makes the least direct gap 1.44 eV, as in HSE06. The band gap in HSE06 is 1.41 eV, and without phonons nothing is absorbed between the two. The spectrum's run in the DFT code moved the transitions up by 0.61 eV, and our own script moved them from there to HSE06's direct gap, keeping their dipoles and finding the change in ε₁ by the Kramers–Kronig relation.", "Those HSE06 gaps are of the lowest state from five starts without symmetry, on the same structure, which wasn't relaxed in that state. The spectrum's shape is still that of r²SCAN's own state, whose orbitals may be filled another way, so it's less sure than usual, above all near the edge.", "The transition across r²SCAN's least direct gap is weak: its Kane energy 2|p|²/m is 0.18 eV, as a mean over polarisations (0.28 across c and 0.00 along c). The first transition at that point whose mean Kane energy is 1 eV or more lies 0.96 eV higher.", "Some polarisation reaches 1 per μm at 1.44 eV, and at 1.75 eV all of them do, a spread of 0.32 eV. By axis, it is first reached at 1.44 eV across c and 1.75 eV along c.", "Up to 8 eV, the mean ε₂, smoothed, has peaks of 17 at 2.5 eV, 13 at 3.1 eV and 7.3 at 6.2 eV.", "Light of 589 nm lies above the direct gap, so the index there is the real part of a complex one, which we haven't tested and which can change fast with the wavelength. The mean index rises by 0.1929 from 656 to 486 nm, for an Abbe number of 16.9, which doesn't count, since the crystal absorbs at or near those wavelengths.", "The mean indices, the absorption, its onsets and the efficiency are from n and k averaged over the three principal polarisations, whose permittivities are the eigenvalues of the complex tensor. The electronic permittivity is the mean of those eigenvalues in the static limit, and so needn't be the mean index squared. At 589 nm the three polarisations have indices of 3.21, 4.53 and 4.99, and coefficients 4πk/λ of 13, 12 and 6.4 per μm. The calculated state has less symmetry than the space group, so the principal polarisations aren't those that the space group singles out, and this spectrum is that of one domain. A figure across c is from ε averaged over that plane. The onsets that are given for single polarisations are for linear ones, which needn't be these. Where the polarisations differ much, a real film or powder can be far from their mean, depending on its grains' size and orientation.", "Sunlight (AM1.5G) offers 32.3 mA/cm² above the band gap of 1.41 eV, of which a film 500 nm thick on a mirror, with no reflection at its front, absorbs 31.0. With only the radiative loss of a perfect absorber with that gap, a film's efficiency would be 31.8%. That is as uncertain as the absorption near the edge.", "The shift exceeds the gap that it corrects, so the strength of the absorption near the edge is uncertain. Where that absorption is strong, the index is uncertain too, even at long wavelengths. In a magnet one shift for all transitions is crude, and those within an ion's own shell, which colour many such crystals, are missing. Its magnetic order, with its orbitals, has less symmetry than the given structure, and so adds to any difference between polarisations. Domains, or warmth, would average that part out.", "The order of its spins splits polarisations that the given structure makes alike, so the spread of the onsets is unsure, and the birefringence may owe something to that order.", "The remaining notes are on the crystal's structure and ground state.", "Learned potentials relaxed some other structures of this formula and put them higher, and DFT didn't calculate them, so one may still be lower.", "In its magnetic order, a distortion strains the crystal by up to 1.6%, which is averaged out in the structure that is given."]}, "run_times": {"this_property": ["HSE06 single point with band energies (12 atoms, 32 k-points, bands at 6 k-points, spin-polarised): 33 s on 16 vCPUs (AMD EPYC).", "HSE06 single point with band energies (12 atoms, 32 k-points, spin-polarised, from the usual start, bands at 6 k-points): 3.1 min on 16 vCPUs (Intel Xeon).", "HSE06 search for a lower state (12 atoms, 32 k-points, spin-polarised, without symmetry, with all 5 starts and their SCFs on moved atoms, bands at 10 k-points): 11 min on 16 vCPUs (Intel Xeon).", "r²SCAN single point with independent-particle optics, 2 runs (12 atoms, 200 k-points, spin-polarised): 30 s (1 k-point for the optics, 37 empty bands) and 4.5 min (65 empty bands) on 16 vCPUs (AMD EPYC).", "Together these used 5.3 vCPU-hours.", "Of these, the runs added for an absorption spectrum (methods run: r²SCAN) used 81 vCPU-minutes.", "A calculation may also rest on runs that weren't added for it."]}}